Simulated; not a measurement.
{"formula": "SnP2S6", "space_group": "R3", "property": "an insulator's band gap by Slater's half-occupation idea, a semilocal stand-in for GW", "method": {"name": "the DFT-1/2 method, starting from the crystal as relaxed in r²SCAN+rVV10", "program": "VASP 6.6.1; Quantum ESPRESSO 7.5 for the free atoms' tabulated potentials", "run_in": "PBEsol-1/2", "in_general": "Ferreira, Marques and Teles's method (2008) adds to PBEsol the change in an atom's potential on losing half an electron, cut off to give the widest gap. It is self-consistent, without spin–orbit coupling. Against Tran and Blaha's measured gaps (2017), ours average 0.3 eV too wide for 32 semiconductors (at worst 1.0), and too narrow for five wide-gap oxides (0.5), seven wide-gap halides (1.0), and copper(I) oxide and halides (0.9). Quantum ESPRESSO's atomic code gives that change in the potential, and VASP the levels. Our own scripts trim the change, add it to the PAW data, choose the shells and radii, and find the band edges.", "caveats": ["Its base functional and its rule for d shells were kept here partly because the alternatives overshot measured gaps further, and this crystal may have been among those compared."]}, "caution": "Some of these results are doubtful; see the notes after them.", "structure": {"cell": {"a": 6.017, "c": 19.484}, "sites": [["Sn", "3a", 0, 0, 0], ["P", "3a", 0, 0, 0.2757], ["P", "3a", 0, 0, 0.3896], ["S", "9b", 0.0122, 0.3393, 0.0845], ["S", "9b", 0.0132, 0.676, 0.9148]], "relaxed_in": "r²SCAN+rVV10", "starting_structure": "a calculated one from the Materials Project"}, "values": {"band_gap_in_PBEsol-1/2_in_eV": 1.87, "excess_of_the_least_direct_gap_over_the_band_gap_in_PBEsol-1/2_in_eV": 0.11}, "notes_on_the_results": {"notes": ["Band gap in PBEsol-1/2, by VASP, on the structure that r²SCAN+rVV10 gave: 1.87 eV, indirect, from the zone-boundary point k = (0, 0.5, 1) to Γ. The least direct gap is 1.97 eV, at a point near k = (0.67, −0.36, 0.2). Here k is in the reciprocal axes of the conventional cell.", "In plain PBEsol, the valence top's projection on the atoms' orbitals is 92% S p. Half an electron was taken from S 3p.", "The radius was scanned on a coarser k-mesh, where plain PBEsol gives a gap of 1.18 eV. With S 3p's potential cut off at 1.57, 1.83 and 2.14 Å, the gap is 1.76, 1.87 and 1.73 eV, so 1.82 Å was taken, at the peak of a curve through those.", "With the correction, the projection is 84% S p at the valence top, and 40% S p, 39% Sn s and 11% S s at the conduction bottom. Both edges have much S p in them. The correction lowers all of a shell's orbitals alike, so the method is unreliable for such a gap.", "Band gap in r²SCAN+rVV10 itself, by our DFT code in the ground state: 1.56 eV, indirect, from a point near k = (0.68, −0.34, 0.25) to Γ."], "on_the_method": {"caveats": ["With the correction, the projection is 84% S p at the valence top, and 40% S p, 39% Sn s and 11% S s at the conduction bottom. Both edges have much S p in them. The correction lowers all of a shell's orbitals alike, so the method is unreliable for such a gap."]}}, "run_times": {"this_calculation": ["VASP, PBEsol-1/2 ground state and band-edge search, with the coarser runs that choose the correction (9 atoms, 4×4×4 k-mesh): 1.7 min on 16 vCPUs (Intel Xeon)."]}}